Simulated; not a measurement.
{"formula": "MoNi2Au", "space_group": "P4/mmm", "property": "Bader charges", "method": {"name": "r²SCAN, with Bader's analysis of the density", "program": "our DFT code", "known_error": "In our tests on over 100 crystals, our DFT code's and VASP's mean charges of an element differed by 0.01 e in the median, and by about 0.3 e at most, in perchlorates, where our DFT code's match a calculation with all the electrons."}, "notes": ["A Bader charge is not an oxidation state: in a salt it's usually smaller, and in an alloy it also counts how the atoms share the space.", "Our own script averages the atoms' charges, and gives any maximum of the density on a bond between two like atoms of a non-metal or metalloid to those atoms.", "Electrons between the atoms, as in an electride, count as an atom's unless the density has a maximum there.", "The values leave out spin–orbit coupling."], "values": {"mean_charges_e": {"Mo": 0.55, "Ni": -0.12, "Au": -0.32}, "mean_basin_volumes_Å3": {"Mo": 13.7, "Ni": 11.6, "Au": 16.9}}, "structure": {"cell": {"a": 2.692, "c": 7.42}, "sites": [["Mo", "1a", 0, 0, 0], ["Ni", "2h", 0.5, 0.5, 0.2376], ["Au", "1b", 0, 0, 0.5]], "relaxed_in": "r²SCAN", "starting_structure": "a calculated one from the Alexandria database"}, "ground_state": {"method": "r²SCAN", "program": "our DFT code", "energy_above_hull_meV_per_atom": 95, "magnetic_order": "none"}, "run_times": {"this_property": ["Our DFT code, r²SCAN single point with Bader charges (4 atoms, 3,888 k-points): 26 s on 4 vCPUs (Intel Xeon)."]}}